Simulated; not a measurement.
{"formula": "FeCr2S4", "space_group": "Fd-3m", "property": "sound speeds, the Debye temperature, and rough estimates of the thermal conductivity", "method": {"name": "Christoffel's equation for sound, starting from the crystal as relaxed in OFR2", "program": "VASP 6.6.1", "run_in": "OFR2", "by_quantity": ["Debye temperature, longitudinal speed of sound, transverse speed of sound: OFR2, from the elastic constants"], "in_general": "The elastic constants, from strained cells in the ground state's own method, give the speeds and the Debye temperature. Cahill's model gives the conductivity of a glass, and Slack's formula a rough one for the crystal, with no scattering calculated and the anharmonicity guessed from Poisson's ratio. In our test on 51 measured crystals, with r²SCAN's elastic constants, Slack's was typically off by a factor of 2.6, either way. The ground state's own program gives the stresses. Our own scripts fit the elastic constants to them, and apply the published formulas.", "caveats": ["The ground state's runs didn't search the filling of the open d or f shell, so a state of lower energy, perhaps with a gap, may have been missed."]}, "values": {"longitudinal_sound_speed_of_a_polycrystal_in_km/s": 5.97, "shear_sound_speed_of_a_polycrystal_in_km/s": 3.16, "Debye_mean_of_the_sound_speeds_in_km/s": 3.52, "highest_sound_speed_in_any_direction_in_km/s": 6.15, "lowest_sound_speed_in_any_direction_in_km/s": 2.81, "acoustic_impedance_of_a_polycrystal_in_MRayl": 24.0, "Debye_temperature_from_the_elastic_constants_in_K": 408, "least_lattice_thermal_conductivity_at_300_K_by_Cahill's_model_in_W/(m_K)": 0.91, "lattice_thermal_conductivity_at_300_K_by_Slack's_formula_in_W/(m_K)": null}, "structure": {"origin_choice": 2, "cell": {"a": 9.837}, "sites": [["Fe", "8a", 0.125, 0.125, 0.125], ["Cr", "16d", 0.5, 0.5, 0.5], ["S", "32e", 0.258, 0.258, 0.258]], "relaxed_in": "OFR2", "starting_structure": "a measured one from the Crystallography Open Database"}, "notes_on_the_results": {"notes": ["Sound, from the elastic constants by VASP's OFR2: in a polycrystal 5.97 km/s lengthwise and 3.16 in shear, from a bulk modulus of 89.7 GPa, a shear modulus of 40.1 GPa and a density of 4.02 g/cm³. Its acoustic impedance is 24.0 MRayl.", "The three waves' speeds in km/s are 5.73, 3.41 and 3.41 along a. Over all directions they range from 2.81 to 6.15.", "Debye temperature: 408 K, from a mean speed of 3.52 km/s, which is over the single crystal's directions and weights the slowest waves most.", "Cahill's model gives 0.91 W/(m K) at 300 K for the conductivity that its lattice would have as a glass, which is roughly the least that it could have.", "In OFR2 it is a metal, whose electrons carry and scatter heat, so Slack's estimate is left out."]}, "run_times": {"this_calculation": ["The learned potential PET-OMat, finite-difference Hessian to precondition DFT's relaxation, 3 runs (14 atoms): 11 s each on 4 vCPUs (AMD EPYC), summing to 33 s.", "VASP, OFR2 relaxation in a fixed cell for the elastic constants, 3 runs (14 atoms, 9×9×9 k-mesh, spin-polarised): from 22 min (3 steps) to 9.4 h (8 steps) on 32 vCPUs (AMD EPYC), summing to 11 h.", "Together these used 344 vCPU-hours."]}}